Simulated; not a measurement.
{"formula": "MgMnF5", "space_group": "P-1", "property": "magnetic ordering temperature, exchange couplings and magnons", "method": {"name": "r²SCAN+U (U = 1.7 eV on Mn) fit to collinear orders' energies, with a classical Monte Carlo", "program": "The DFT code and UppASD 6.0.2", "known_error": "On oxides and fluorides with a U it was mostly too low, and came within a quarter of the measured ordering temperature for 7 of 9 in our first test but only 1 of 11 in a second, where it gave 0.1 to 2 times the measured one, and it was far too high for a ferromagnetic iodide."}, "notes": ["These values belong to the calculated collinear order, which may well not be the real one, and another order would have others.", "The couplings are from the energies of collinear orders, with the relaxed crystal held. 27 runs were made, in cells of up to 28 atoms. The k-meshes have 32 to 60 points.", "The model leaves out anisotropy, which can hold a collinear order against a small gain.", "The Curie–Weiss temperature is much rougher than an ordering temperature, and can have the wrong sign where couplings compete.", "A coupling's neighbours are the number of such pairs that an atom of its first site has, on average.", "With the same couplings, quantum spins S would have mean-field and Curie–Weiss temperatures (S + 1)/S times as large as these classical ones.", "With a U the couplings and magnons may still be too strong. Classical spins order too low, which can hide that in the temperature.", "An element's sites are numbered as they come in the structure.", "The remaining notes are on the crystal's structure and ground state.", "In our tests on five chlorides and bromides, the gap in r²SCAN with a U was up to 1.5 eV too narrow. We have tested no fluoride, whose gap may be several eV too narrow.", "r²SCAN+U can choose the wrong magnetic order, or give one to a crystal that really has none."], "caution": "Some of these results are doubtful; see the notes after them.", "values": {"curie_temperature_K": null, "mean_field_temperature_K": null, "curie_weiss_temperature_K": -42, "model_keeps_the_order": false, "magnon_bandwidth_meV": null, "mean_spins_with_what_they_induce_μB": {"Mn1": 4.0, "Mn2": 4.0}, "chief_couplings": [{"pair": "Mn1–Mn2", "distance_Å": 3.86, "neighbours": 2, "spins": "opposed", "J_meV": -5.79}, {"pair": "Mn1–Mn2", "distance_Å": 5.08, "neighbours": 2, "spins": "opposed", "J_meV": 0.05}, {"pair": "Mn1–Mn2", "distance_Å": 5.21, "neighbours": 2, "spins": "opposed", "J_meV": 0.08}, {"pair": "Mn1–Mn2", "distance_Å": 6.86, "neighbours": 2, "spins": "opposed", "J_meV": 0.02}, {"pair": "Mn1–Mn1", "distance_Å": 5.08, "neighbours": 2, "spins": "parallel", "J_meV": 0.02}, {"pair": "Mn1–Mn1", "distance_Å": 5.36, "neighbours": 2, "spins": "parallel", "J_meV": -0.05}, {"pair": "Mn1–Mn1", "distance_Å": 6.04, "neighbours": 2, "spins": "parallel", "J_meV": 0.34}, {"pair": "Mn1–Mn1", "distance_Å": 7.73, "neighbours": 2, "spins": "parallel", "J_meV": -0.01}, {"pair": "Mn2–Mn2", "distance_Å": 5.08, "neighbours": 2, "spins": "parallel", "J_meV": 0.06}, {"pair": "Mn2–Mn2", "distance_Å": 5.36, "neighbours": 2, "spins": "parallel", "J_meV": 0.09}, {"pair": "Mn2–Mn2", "distance_Å": 6.04, "neighbours": 2, "spins": "parallel", "J_meV": 0.01}, {"pair": "Mn2–Mn2", "distance_Å": 7.64, "neighbours": 2, "spins": "parallel", "J_meV": 0.0}, {"pair": "Mn2–Mn2", "distance_Å": 7.73, "neighbours": 2, "spins": "parallel", "J_meV": -0.01}]}, "structure": {"cell": {"a": 5.082, "b": 5.361, "c": 7.261, "alpha": 106.23, "beta": 97.05, "gamma": 109.43}, "sites": [["Mg", "2i", 0.4671, 0.2563, 0.7787], ["Mn", "1a", 0, 0, 0], ["Mn", "1g", 0, 0.5, 0.5], ["F", "2i", 0.1342, 0.8994, 0.7337], ["F", "2i", 0.1958, 0.3894, 0.6682], ["F", "2i", 0.2588, 0.8797, 0.11], ["F", "2i", 0.3012, 0.3429, 0.0405], ["F", "2i", 0.3343, 0.6798, 0.4276]], "relaxed_in": "r²SCAN+U (U = 1.7 eV on Mn)", "starting_structure": "a calculated one from the Materials Project"}, "ground_state": {"method": "r²SCAN+U", "program": "dft", "energy_above_hull_meV_per_atom": 34, "magnetic_order": "ferrimagnetic"}, "notes_on_the_results": {"notes": ["They are fitted to E = −Σ J e·e over pairs of unit vectors, so a positive J favours parallel spins. There are 16 couplings, out to 7.7 Å, which take in those of longer bonds. Of the couplings, 3 are too small to tell from none, and taken as none. The fit has no separate term for 3 bonds within that reach. The fit misses the energies by 0.00 meV per spin, where those energies span 12 meV per spin.", "All of one atom's couplings add up to: Mn1 +11.9, Mn2 +11.6 meV. In such a sum each counts as positive where it favours this order. In the model, parallel spins lie 11 meV per spin above this order, with the structure held.", "Cooled in UppASD, the model ends in another collinear order, 0.13 meV per spin below this order. That gain is 2.1% of the cooled state's energy. In that state the Mn1–Mn2 pairs at 5.08 Å that are opposed in this order have a mean cosine of +1.00, and the Mn1–Mn2 pairs at 5.21 Å that are opposed in this order have a mean cosine of +1.00.", "In a classical Monte Carlo (UppASD) the cooled state orders at 12 K, against 46 K in mean field. Since that state isn't the collinear order that was calculated, neither of its temperatures is given as a value. In one direction its order has next to no stiffness, since its layers or chains are hardly coupled or since couplings cancel, and a lone layer or chain of such spins never quite orders. So the Monte Carlo's figure is only an estimate: the temperature at which the order spreads across the finite sample that was simulated, or across one of its layers. Whether and where the real crystal orders would depend on its anisotropy and on quantum fluctuations, which are left out.", "The remaining notes are on the crystal's structure and ground state.", "Learned potentials relaxed some other structures of this formula and put them higher, and DFT didn't calculate them, so one may still be lower.", "Its opposed Mn moments are equal, as in an antiferromagnet, and it counts as ferrimagnetic only because no symmetry relates their sites."]}, "run_times": {"this_property": ["r²SCAN+U single point, 2 runs (14 atoms, 60 k-points, spin-polarised): 21 to 24 s each on 4 vCPUs (AMD EPYC).", "r²SCAN+U single point, 25 runs (28 atoms, spin-polarised): from 10 s to 24 s (both of those: 36 k-points) on 16 vCPUs (AMD EPYC), summing to 6.4 min.", "UppASD, classical Heisenberg Monte Carlo temperature scan with the model's ground state (2 spins and 17 couplings per cell, supercells of some thousands of spins): 27 s on 16 vCPUs (AMD EPYC).", "Together these used 1.9 vCPU-hours."]}}